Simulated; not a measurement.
{"formula": "V4Cr3Ir", "space_group": "P4/mmm", "property": "magnetocrystalline anisotropy and orbital moments", "method": {"name": "r²SCAN with spin–orbit coupling, in the projected form, by second variation, summed by tetrahedra, without the spins' canting", "program": "dft", "known_error": "On 20 ferromagnetic metals in our tests, given their measured structures and orders, it had the measured easy direction for 16 and the anisotropy constant within a factor of two for 10, but another order can reverse its sign. r²SCAN has no unique form for spins that can tilt. On 60 random magnets with small cells, in the DFT code but with smearing, older PAW data and coarser k-meshes, the spin–orbit part in its multicollinear form, which we trust less, differed from the projected form's by a median of 21%, and had the other sign for 6."}, "notes": ["With so heavy an element, second variation can be a third off a self-consistent result.", "The anisotropy is for 0 K, and includes the dipolar energy. We haven't tested the orbital moments against measurements.", "The remaining notes are on the crystal's structure and ground state.", "r²SCAN puts the magnetic metals Cr, Fe and Co too low in energy beside many of their compounds, so one that has been made can seem unstable, most of all where that element is among its competing phases.", "r²SCAN can give a metal moments that are too large, or that the real one lacks, and can choose the wrong order."], "structure": {"cell": {"a": 4.181, "c": 5.925}, "sites": [["V", "4i", 0, 0.5, 0.2438], ["Cr", "1a", 0, 0, 0], ["Cr", "1b", 0, 0, 0.5], ["Cr", "1c", 0.5, 0.5, 0], ["Ir", "1d", 0.5, 0.5, 0.5]], "relaxed_in": "r²SCAN", "starting_structure": "a calculated one from the Alexandria database"}, "values": {"anisotropy_constant_MJ_per_m3": 0.72, "anisotropy_energy_meV_per_magnetic_atom": 0.066, "easy_axis": "c", "direction_is_clear_of_the_k_point_error": true, "spin_magnetisation_T": 0.08, "orbital_moments_μB": {"spins along c": {"V": -0.028, "Cr1": -0.005, "Cr2": 0.02, "Cr3": 0.005, "Ir": 0.046}, "spins along a": {"V": -0.027, "Cr1": -0.004, "Cr2": 0.004, "Cr3": 0.013, "Ir": 0.044}}}, "ground_state": {"method": "r²SCAN", "program": "dft", "energy_above_hull_meV_per_atom": 42, "magnetic_order": "ferrimagnetic"}, "notes_on_the_results": {"notes": ["In the calculated order, spins are opposed in all of the Cr1–V pairs at 2.54 Å and in all of the Cr3–V pairs at 2.54 Å. An element's sites are numbered as they come in the structure. The real crystal's pattern can be another.", "Spin–orbit coupling is added to the collinear state by second variation. In r²SCAN the spin moments within atomic spheres are V −1.05, Cr1 1.62, Cr2 1.76, Cr3 1.56, Ir 0.24 μB. The magnetic atoms are taken to be those of V, Cr1, Cr2 and Cr3.", "The easy axis is c. Spins at right angles to it, along a, cost 0.066 meV per magnetic atom more, so K = 0.72 MJ/m³, to within about 0.10 from the k-points and how they are summed.", "In meV per magnetic atom, the energy along a less that along c is made of +0.048 from spin–orbit coupling in second variation with smearing, +0.018 from removing the smearing and +0.000 from the dipolar fields between the atoms (without a sample's shape). Half the change in each element's spin–orbit energy is V −0.002, Cr −0.014, Ir +0.060. That splits what two elements cause together equally between them, and would add up to the first part if second order were exact.", "Orbital moments are means over a site's atoms, projected on orthogonalised (Löwdin) atomic orbitals, in second variation, and positive where parallel to the atom's spin.", "The anisotropy field 2|K|/M would be 23.3 T and the hardness 12.23, but no field, magnetic hardness or energy product is given as a value where μ₀M is under 0.2 T.", "The dipolar part is summed over the spin density of the run without spin–orbit coupling. It leaves out each atom's field on itself, taking an atom to be all the points that lie nearest to it. With touching spheres as the atoms, it would be +0.001 meV per magnetic atom, in place of +0.000.", "In its projected form, r²SCAN sees the spin density only along the direction that is being tested, so a tilt of the spins away from that direction has no exchange field. Symmetry lets the spins cant when they lie along some of these directions. The projected form leaves out the energy of that canting, which can exceed the whole anisotropy, and reverse its sign.", "The finest k-mesh has 15,309 points. The directions' energies are summed on it by tetrahedra, which have no smearing but converge more slowly with the k-mesh. The density, the spin and orbital moments and the elements' shares have a Gaussian smearing of 0.1 eV. The PAW data and the cutoff, of 627 eV, are the defaults of the DFT code."]}, "run_times": {"this_property": ["r²SCAN single point (8 atoms, 567 k-points, spin-polarised): 35 s on 4 vCPUs (Intel Xeon).", "NumPy and SciPy, dipolar sum over the spin density: 5 s on 4 vCPUs (Intel Xeon).", "r²SCAN single point with force-theorem magnetic anisotropy, continued from the converged state, 2 runs (8 atoms, 567 k-points, spin-polarised): 4.5 min (4,536-point k-mesh for the non-self-consistent bands) and 9.5 min (15,309-point k-mesh for the non-self-consistent bands) on 4 vCPUs (Intel Xeon).", "Together these used 59 vCPU-minutes."]}}